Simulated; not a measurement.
{"formula": "Mg2Ni3Zn", "space_group": "P6_3/mmc", "property": "optical response and colour of a metal", "method": {"name": "r²SCAN", "program": "dft", "known_error": "In our tests on 21 metals, its reflectance near 633 nm missed the measured one by 4 percentage points in the median, but by 19 to 28 in copper, TiN and AuAl₂, and in an earlier test by 38 in VN."}, "notes": ["The spectrum is that of independent particles, without local fields or spin–orbit coupling. The free electrons' damping isn't calculated, but taken as 0.1 eV. The transitions between bands are smeared by 0.1 eV, and their lifetimes, which would smooth peaks and dips, are left out.", "A reflectance is a flat surface's at normal incidence, and the colour is that of its mirror reflection in daylight. They and ε are means over polarisations. The film is free-standing and has that mean ε, and the sunlight is AM1.5G. The sphere is far smaller than the wavelength, and a value for a range is a mean over photon energy. The dip is the lowest clear local minimum from 390 to 750 nm, and its place is only rough.", "The lowest plasmon is taken as the first energy at which ε₁ rises through zero with an ε₂ under 2, or under 5 if that zero is sharp. The strongest peak of energy loss can lie far higher. Over 8 eV ε₁ often grazes zero, so the plasmon can be many eV wide, and another zero could have counted. Its energy hasn't been tested against measurement."], "structure": {"cell": {"a": 4.921, "c": 7.671}, "sites": [["Mg", "4f", "1/3", "2/3", 0.0655], ["Ni", "6h", 0.828, 0.656, 0.25], ["Zn", "2a", 0, 0, 0]], "relaxed_in": "r²SCAN", "starting_structure": "a calculated one from the Open Quantum Materials Database"}, "values": {"unscreened_plasma_energy_of_free_electrons_eV": 4.21, "least_unscreened_plasma_energy_over_polarisations_eV": 3.69, "polarisation_of_plasmon_and_onset": "along c", "lowest_plasmon_eV": 11.77, "interband_onset_eV": null, "reflectance_percent": {"450 nm": 43, "550 nm": 61, "633 nm": 69, "650 nm": 69}, "permittivity_at_633_nm": {"ε1": -11, "ε2": 17}, "dip_in_reflectance": {"wavelength_nm": 440, "reflectance_percent": 43}, "interband_ε2": {"0.5 eV": 69, "0.75 eV": 43, "1 eV": 40, "1.25 eV": 38, "1.5 eV": 27, "2 eV": 16, "3 eV": 11, "5 eV": 4.7}, "plasmonic_quality_−ε1/ε2_at_633_nm": 0.66, "colour_CIELAB": {"L*": 82, "a*": 1, "b*": 16, "C*": 16}, "sunlight_absorbed_by_an_opaque_piece_percent": 35, "daylight_through_a_10_nm_film_percent": 32, "width_of_hyperbolic_range_eV": 0.0, "absorption_of_a_small_sphere_in_water_um2_per_um3": {"400 to 700 nm": 21, "700 to 1350 nm": 4.1}, "mean_interband_ε2_from_800_to_2500_nm": 40}, "ground_state": {"method": "r²SCAN", "program": "dft", "energy_above_hull_meV_per_atom": 1, "magnetic_order": "none"}, "notes_on_the_results": {"notes": ["The DFT code found the electrons' ground state again for the spectrum, with its own PAW datasets, at the structure that an earlier build had relaxed. The spectrum's ε₁ includes, at each photon energy, the part from the empty bands above those that are summed, and from the atoms' cores where their datasets allow that.", "The free electrons' plasma energy is 4.21 eV (3.7 across c and 5.1 along c). The plasmon is given for light polarised along c, where the crystal conducts best. That polarisation's ε₁ first rises through zero at 1.11 eV, but with an ε₂ of 25 that is too damped to count as a plasmon. The lowest zero that is sharp, or has little loss, is the plasmon at 11.77 eV.", "Up to 8 eV, the mean ε₂ of the transitions between bands has a local peak of 14 at 3.3 eV. For light polarised along c, the ε₂ of the transitions between bands is already over 1 at 0.3 eV, the lowest energy that is looked at, so no onset is given. A clear window, in which it stays under 1 just above the plasmon, is looked for only where the plasmon lies under 5 eV.", "Between 0.5 and 5 eV, a small sphere of it in water absorbs with its most prominent peak at 2.52 eV, where its cross-section for each volume is 29 μm² per μm³ and ε is −1.5 + 7.4i for the polarisation that absorbs most. By 5 eV that cross-section has risen further, to 114. The sphere's plasmon needs ε₁ near −3.5 and a small ε₂.", "From 2.63 eV to 3.31 eV, ε₁ is negative for one polarisation and positive for another, and that is the widest of several such stretches. But to count as hyperbolic it has to be larger in size than ε₂ in both, and no such range is 0.05 eV wide. Within that stretch it comes nearest at 2.96 eV, where ε is 3.5 + 10i across c and −4.5 + 9.8i along c."]}, "run_times": {"this_property": ["r²SCAN single point with independent-particle optics (12 atoms, 486 k-points, 84 empty bands, k·p interpolation between the k-points): 1.7 min on 16 vCPUs (Intel Xeon)."]}}